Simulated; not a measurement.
{"formula": "Ba3Si4P6", "space_group": "P2_1/m", "property": "Seebeck coefficient against doping and temperature", "of": {"carriers": "electrons"}, "method": {"name": "Boltzmann equation at a constant relaxation time, on HSE06's bands with spin–orbit coupling, as our own script fitted them to its levels and r²SCAN's", "program": "The DFT code and BoltzTraP2 26.3.1", "known_error": "In our tests on 16 doped crystals with gaps under 1 eV in r²SCAN, it missed 66 measured coefficients by 20 μV/K in the median, and nine in ten by under 70. Our checks add no k-points between the lines that a note describes, so a value can occasionally be off by several times what they show, above all where many bands cross near an edge, as in a supercell."}, "notes": ["Each mass is that of one parabolic band with as many electrons and the same conductivity or Seebeck coefficient.", "While one sign of carrier conducts, the coefficient depends on how the relaxation time changes with energy, and not on its length. The second set of values has scattering in proportion to the density of states, which in doped crystals missed measurements by more, nearly always falling short, and sometimes had the wrong sign.", "The highest power factor is sought among the dopings of 10¹⁷ to 10²¹ per cm³ that give the coefficient the carriers' own sign, and leave the Fermi level within 0.5 eV of the gap.", "Doping only moves the Fermi level in the static crystal's bands, which is crude at 10²¹ per cm³. Phonon drag and polarons are left out, and whether the crystal can be so doped or so heated isn't calculated."], "caution": "Some of these results are doubtful; see the notes after them.", "structure": {"cell": {"a": 7.548, "b": 7.334, "c": 11.597, "beta": 99.36}, "sites": [["Ba", "2e", 0.0016, 0.25, 0.0062], ["Ba", "2e", 0.4124, 0.25, 0.6481], ["Ba", "2e", 0.9083, 0.25, 0.6371], ["Si", "2e", 0.3228, 0.25, 0.2974], ["Si", "2e", 0.8261, 0.25, 0.2974], ["Si", "4f", 0.4773, 0.5785, 0.9097], ["P", "2e", 0.1036, 0.25, 0.413], ["P", "2e", 0.6031, 0.25, 0.4133], ["P", "4f", 0.2024, 0.5022, 0.8178], ["P", "4f", 0.2936, 0.0023, 0.1822]], "relaxed_in": "r²SCAN", "starting_structure": "a measured one from the Crystallography Open Database"}, "values": {"net_doping_per_cm3": [1e+18, 1e+19, 1e+20, 1e+21], "seebeck_coefficient_microvolt_per_K": {"300 K": [-446, -253, -94, -24], "600 K": [-541, -344, -163, -45], "900 K": [-590, -399, -210, -62]}, "seebeck_coefficient_with_scattering_by_density_of_states_microvolt_per_K": {"300 K": [-398, -207, -56, -13], "600 K": [-485, -289, -113, -31], "900 K": [-534, -343, -159, -45]}, "seebeck_coefficient_by_axis_microvolt_per_K": {"best conducting": {"300 K": [-448, -255, -97, -24], "600 K": [-546, -349, -168, -47], "900 K": [-601, -406, -216, -64]}, "second": {"300 K": [-444, -250, -80, -14], "600 K": [-516, -318, -125, -24], "900 K": [-534, -352, -156, -44]}, "third": {"300 K": [-437, -243, -82, -31], "600 K": [-524, -327, -146, -25], "900 K": [-536, -378, -189, -27]}}, "conductivity_over_relaxation_time_1e18_per_ohm_m_s": {"300 K": [0.067, 0.67, 6.5, 50], "600 K": [0.064, 0.64, 6.2, 50], "900 K": [0.061, 0.6, 5.9, 49]}, "conductivity_over_relaxation_time_by_axis_1e18_per_ohm_m_s": {"best conducting": {"300 K": [0.16, 1.6, 16, 140], "600 K": [0.16, 1.6, 15, 140], "900 K": [0.15, 1.5, 15, 130]}, "second": {"300 K": [0.023, 0.23, 2.1, 8.0], "600 K": [0.02, 0.2, 1.7, 7.5], "900 K": [0.016, 0.16, 1.4, 7.1]}, "third": {"300 K": [0.017, 0.17, 1.5, 3.7], "600 K": [0.015, 0.15, 1.3, 4.1], "900 K": [0.013, 0.13, 1.2, 4.2]}}, "undoped_seebeck_coefficient_microvolt_per_K": {"600 K": -258, "900 K": -253}, "undoped_seebeck_coefficient_with_scattering_by_density_of_states_microvolt_per_K": {"600 K": -132, "900 K": -237}, "undoped_seebeck_coefficient_by_axis_microvolt_per_K": {"best conducting": {"600 K": -753, "900 K": -600}, "second": {"600 K": 636, "900 K": 500}, "third": {"600 K": 335, "900 K": 171}}, "undoped_conductivity_over_relaxation_time_1e18_per_ohm_m_s": {"600 K": 0.00012, "900 K": 0.0076}, "undoped_conductivity_over_relaxation_time_by_axis_1e18_per_ohm_m_s": {"best conducting": {"600 K": 0.00022, "900 K": 0.015}, "second": {"600 K": 7.6e-05, "900 K": 0.0048}, "third": {"600 K": 6.7e-05, "900 K": 0.0033}}, "undoped_carriers_of_each_sign_per_cm3": {"600 K": 1200000000000000.0, "900 K": 8.3e+16}, "fermi_level_above_the_conduction_band_bottom_eV": {"300 K": [-0.07, 0.0, 0.1, 0.43], "600 K": [-0.19, -0.07, 0.08, 0.43], "900 K": [-0.34, -0.16, 0.04, 0.42]}, "conductivity_mass_in_electron_masses": {"300 K": [0.42, 0.42, 0.44, 0.56], "600 K": [0.44, 0.44, 0.46, 0.57], "900 K": [0.47, 0.47, 0.48, 0.58]}, "seebeck_mass_in_electron_masses": {"300 K": [0.69, 0.7, 0.72, 0.8], "600 K": [0.72, 0.72, 0.74, 0.75], "900 K": [0.74, 0.74, 0.75, 0.71]}, "highest_power_factor_over_relaxation_time_1e10_W_per_m_K2_s": {"300 K": 6.0, "600 K": 17, "900 K": 29}, "doping_at_that_power_factor_per_cm3": {"300 K": 6e+19, "600 K": 2e+20, "900 K": 3e+20}, "seebeck_coefficient_at_that_power_factor_microvolt_per_K": {"300 K": -127, "600 K": -135, "900 K": -141}, "gap_of_these_bands_eV": 1.08}, "ground_state": {"method": "r²SCAN", "program": "dft", "energy_above_hull_meV_per_atom": 0, "magnetic_order": "none"}, "notes_on_the_results": {"notes": ["The bands are r²SCAN's, corrected by a fit to HSE06's own levels at 35 k-points. Near the edges the fit misses a point that is left out of it by about 2 meV, on average.", "The bands have a gap of 1.08 eV, against a gap of 0.69 eV in r²SCAN with spin–orbit coupling.", "Within 0.3 eV of their bottom, the conduction bands have minima at the zone-boundary point k = (0, 0, 0.5) (one valley). Here k is in the reciprocal axes of the conventional cell. Valleys with a barrier of under 15 meV between them count as one. Where two bands cross, the interpolation can make the crossing look like a valley.", "The sums count the calculated bands' states within 1.2 eV of the band edges, with BoltzTraP2's limit on the Fermi function's argument (fd._FD_XMAX) set to 60. For the second set, our script finds the mean squared velocity at each energy in bins of 0.005 meV, on up to eight randomly shifted k-meshes.", "BoltzTraP2 interpolated the bands from 791 k-points that symmetry leaves distinct, and misses further points near the edges by about 1 meV. The crystal's lattice planes lie up to 11.4 Å apart, so each k-point near a band edge was put on a line of 16 across the zone, at right angles to those planes. As a check, the sums were repeated with lines of half as many, and with a Fourier series that is smoother from one line to the next, each time with other random shifts. That changes the given tables of Seebeck coefficients and conductivities by 1% or less, with a coefficient's size taken as at least 86 μV/K and at most 500.", "The undoped values hang on the gap, and the coefficient above all on the assumption that electrons and holes have the same relaxation time. At 600 and 900 K they hold only for a perfect crystal, since a real one's defects can outnumber so few carriers. At 300 K so few carriers cross the gap that they aren't given.", "The values without an axis are for grains of all orientations side by side. In so low a symmetry the axes are the conductivity's principal ones, which are found anew at each doping and temperature. It can conduct under 5% as well along the third as it does at best, so the coefficient there is of little use, and a few carriers of the other sign can set it.", "The remaining notes are on the crystal's structure and ground state.", "At its size, the gap in r²SCAN is typically 20 to 40% too narrow, by our tests, and can be under half the real one."]}, "run_times": {"this_property": ["r²SCAN+SOC single point with band energies, 11 runs (26 atoms, 36 k-points): from 29 s (bands at 5 k-points) to 5.0 min (bands at 93 k-points) on 16 vCPUs, summing to 29 min.", "Gaussian-process model of a hybrid's correction to the bands, 3 runs: 1 to 2 s each on 4 vCPUs (AMD EPYC), summing to 5 s.", "HSE06+SOC single point with band energies, 3 runs (26 atoms, 8 k-points, light settings): from 3.5 min (bands at 9 k-points) to 6.0 min (bands at 12 k-points) on 32 vCPUs (AMD EPYC), summing to 13 min.", "BoltzTraP2, band interpolation and Boltzmann transport, 3 runs (26 atoms, 16 bands): from 9 s (397 irreducible k-points) to 14 s (791 irreducible k-points) on 4 vCPUs (AMD EPYC), summing to 36 s.", "BoltzTraP2, band interpolation and search for valleys (26 atoms, 16 bands, 239 irreducible k-points): 2 s on 4 vCPUs (AMD EPYC).", "Together these used 15 vCPU-hours."]}}